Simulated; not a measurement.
{"formula": "NaRh(CO3)2", "space_group": "R-3", "property": "spin–orbit splittings at the band edges", "method": {"name": "r²SCAN with spin–orbit coupling", "program": "dft", "known_error": "In our tests on 11 semiconductors with no atom heavier than tellurium, r²SCAN's split-off energies were typically 5% under the measured ones (in Carrier and Wei, arXiv:cond-mat/0403409), while its gaps are usually too narrow, and its spin splittings have had only one test against measurement (Sakano et al., arXiv:1205.3005)."}, "notes": ["The bands, and so the gap, were made self-consistent with spin–orbit coupling, with no atom moved.", "The crystal has an inversion, which with time reversal keeps every level twofold, so no band's spins are split.", "Coordinates of k are in the reciprocal axes of the conventional cell.", "The remaining notes are on the crystal's structure and ground state.", "In our tests on compounds of Rh, Ir, Pd, Pt or Au with oxygen or a halogen, the gap in r²SCAN was typically 30 to 50% narrower than HSE06's, which may itself be too wide."], "values": {"r²SCAN_gap_without_the_coupling_eV": 2.36, "r²SCAN_gap_with_the_coupling_eV": 2.36, "valence_top_at": "near k = (0.5, −0.04, 0.54)", "conduction_bottom_at": "near k = (0.04, 0.37, 0.42)", "valence_spin_splitting_meV": 0, "valence_spin_splitting_coefficient_α_eV_Å": 0, "conduction_spin_splitting_meV": 0, "conduction_spin_splitting_coefficient_α_eV_Å": 0}, "structure": {"cell": {"a": 4.716, "c": 16.066}, "sites": [["Na", "3a", 0, 0, 0], ["Rh", "3b", 0, 0, 0.5], ["C", "6c", 0, 0, 0.2369], ["O", "18f", 0.0173, 0.2806, 0.2389]], "relaxed_in": "r²SCAN", "starting_structure": "a calculated one from the Alexandria database"}, "ground_state": {"method": "r²SCAN", "program": "dft", "energy_above_hull_meV_per_atom": 0, "magnetic_order": "none"}, "notes_on_the_results": {"notes": ["Without the coupling, neither edge is a threefold level that lies clear of the other bands, so no split-off energy is given."]}, "run_times": {"this_property": ["r²SCAN+SOC single point with band energies (10 atoms, 100 k-points, with a search for the band edges over many further k-points): 6 s on 16 vCPUs (AMD EPYC)."]}}